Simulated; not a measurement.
{"formula": "Li4PmTm3Te8", "space_group": "R-3m", "property": "band gap", "method": {"name": "HSE06, without phonons or spin–orbit coupling, but for the values that name the coupling", "program": "our DFT code", "known_error": "In our tests on six semiconductors with 4f electrons in the core, HSE06's gap was narrower than the measured one, mostly an edge of absorption, by 0.35 eV on average and by up to 0.6."}, "notes": ["Whether the gap is direct is left open, since the calculated cell is nearly 4 copies of a smaller one, whose bands it folds together.", "Real 4f levels can lie within the gap, and absorb light below it.", "The remaining notes are on the crystal's structure and ground state.", "Pm and Tm are calculated as trivalent, with their 4f electrons held in the core, so those moments and levels are left out. Their PAW files are pslibrary's, regenerated with an added f projector that was set by agreement with VASP.", "Tm's empty 4f level may really lie below the conduction band, and narrow the gap.", "The ground state's values with spin–orbit coupling are our DFT code's without it, plus the changes that VASP finds in r²SCAN, since our DFT code can't add it with our PAW files that hold 4f electrons in the core."], "caution": "The crystal's structure or ground state is in some doubt; see the notes after the results.", "values": {"band_gap_eV": 1.56, "gap_type": null, "least_direct_gap_eV": null, "band_gap_with_spin_orbit_eV": 1.26}, "structure": {"cell": {"a": 8.616, "c": 21.025}, "sites": [["Li", "3a", 0, 0, 0], ["Li", "9e", 0.5, 0, 0], ["Pm", "3b", 0, 0, 0.5], ["Tm", "9d", 0.5, 0, 0.5], ["Te", "6c", 0, 0, 0.2501], ["Te", "18h", 0.1626, 0.8374, 0.0817]], "relaxed_in": "r²SCAN+rVV10", "starting_structure": "a calculated one from the Alexandria database"}, "ground_state": {"method": "r²SCAN+rVV10", "program": "our DFT code", "energy_above_hull_meV_per_atom": 5, "band_gap_eV": 1.24, "band_gap_with_spin_orbit_eV": 0.95, "magnetic_order_without_4f_moments": "none"}, "notes_on_the_results": {"notes": ["The gap with spin–orbit coupling is HSE06's, less the 0.30 eV that the coupling takes from the gap in VASP's r²SCAN on this structure. That is only an estimate, and may be too wide, since VASP's band edges weren't searched for. The coupling can't be added in our DFT code, since our PAW files with 4f electrons in the core are only scalar-relativistic.", "The remaining notes are on the crystal's structure and ground state.", "The ground state's band edges weren't searched for again with spin–orbit coupling, so its gap with that may be too wide."]}, "run_times": {"this_property": ["Our DFT code, HSE06 single point with band energies (16 atoms, 50 k-points, bands at 1 k-point): 5.4 min on 16 vCPUs (Intel Xeon)."]}}